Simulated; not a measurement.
{"property": "core-level binding energies and their shifts (XPS)", "surface": "bare ZrN(100)", "species": "The face's own top atoms, with nothing added.", "structure_from": "r²SCAN+rVV10 in our DFT code relaxed it.", "series": ["Core levels of the bare (100) faces of cubic nitrides and carbides, changing the compound"], "slab": "The slab was cut from the bulk crystal, with 4 atomic layers. The lowest 2 are held at the bulk's places. Here its cell has 52 Zr and 52 N in all, on 1.36 nm².", "definition": "A binding energy is the energy that takes one electron out of that atom's core shell, with the other electrons relaxed and the nuclei held, as in the main line of an X-ray photoelectron spectrum (XPS). It counts from the Fermi level. For a shift from a gas, the clean face's work function is added. A shift is this line less the other, so that a positive one is a higher binding energy. Its initial-state part is the change in the depth of the shell's Kohn–Sham level without a hole, and its final-state part is the rest, which is negative where the hole is better screened. Satellites, multiplets and vibrations are left out.", "method": "Plane-wave PAW DFT in VASP 6.6.1, in r²SCAN, RPBE and PBEsol, all on that one structure, with a cutoff of 450 eV, real-space projectors, Gaussian smearing of 0.15 eV, a Γ-centred 3×3 mesh, and the Coulomb kernel cut off across the vacuum. The PAW files are Zr_sv and N_GW. Each energy is the difference of two self-consistent total energies, with and without the hole (ΔSCF). The hole is spherical and has no spin, and the rest of the core is frozen. The runs have no spin. The electron goes to the Fermi level. Our own classical correction, for a charge and its mirror image with the calculated dipole, takes out the repulsion of the hole's periodic images. Charges are Bader's, from critic2, and count the hole's own. They're only a rough guide to a shift, since a hole makes its atom's basin swell, and the border between two atoms of one element moves easily. A bond here is a distance within about 0.4 Å of the sum of two covalent radii.", "scale": "The calculation gives only differences, so each functional is made to match one measured line of each element, which no shift depends on: N 1s at 405.52 eV in NH3 gas (as given by Jana and Herbert, 2023); Zr 3d5/2 at 178.8 eV from the Fermi level in zirconium (as given by the X-Ray Data Booklet).", "known_errors": "Our lab check was on faces of metals, clean and with atoms or small molecules. r²SCAN missed 19 measured shifts of the substrate's own top atoms by 0.07 eV on average, or 20% of their mean size (RPBE by 0.06 eV and PBEsol by 0.06 eV), and by 0.1 at most, and had the right sign in 15 of the 15 of 0.2 eV or more. It missed 34 binding energies by 0.20 eV on average, or 0.05% (RPBE by 0.26 eV and PBEsol by 0.27 eV), and by 0.7 at most. In a change of those from one species or surface to another it missed by 0.29 eV, or 23% of the changes' mean size. That met our own marks. It had no case like this one, with such a species on this sort of substrate, so these values' errors may be larger. The scale of Zr is set in a metallic crystal, and carries over to other materials less well. On such scales r²SCAN's binding energies of gases were off from measurements by -0.1 to +0.1 eV for Sn, -1.2 to -0.3 eV for Ti, -1.1 to -0.3 eV for Cr, +0.3 to +0.4 eV for Fe and +0.2 to +0.9 eV for Co (at most 0.3%), and no other element was tested. A distance between such a line and another element's has that error too, and shifts between like compounds should be surer. On the molecules by which we chose the PAW files, r²SCAN's shifts differed on average from those of all-electron PySCF, whose whole core relaxes, by 0.04 eV for N (1%; 8 molecules; 0.02 eV in the final-state part alone) and 0.05 eV for Zr (2%; 4 molecules; 0.05 eV in the final-state part alone). In tests on Al, Cu or Ru, a line moved by 0.02 eV on average and 0.07 at most with the holes twice as far apart, at the same coverage (6 holes, in PBEsol); by 0.01 eV on average and 0.02 at most with a finer k-mesh (6 holes, in PBEsol); by 0.04 eV on average and 0.14 at most with a cutoff of 600 eV and exact projectors (6 holes, in r²SCAN). At the top of a tall species the holes' distance moved one by 0.11 eV. No thicker slab of a metal was tested. A line also depends on its structure: bonds 0.02 Å shorter moved one molecule's Hf 4f by 0.22 eV.", "substrate": {"about": "Its own lines are of a hole in a supercell of 54 atoms of the bulk crystal, at the slab's calculated lattice. The scales' crystals have lattices of their own, so even a pure metal's line can differ a little from the one that sets its scale.", "binding_energy_eV": {"Zr 3d5/2": {"r²SCAN": 179.74, "RPBE": 179.66, "PBEsol": 179.62}, "N 1s": {"r²SCAN": 397.3, "RPBE": 397.29, "PBEsol": 397.49}}, "clean_face's_work_function_eV": {"r²SCAN": 2.3, "RPBE": 2.23, "PBEsol": 2.43}}, "lines": [{"line": "N 1s", "atom": "N1", "which_is": "N bonded to 5 Zr", "atoms_like_it_with_itself": 13, "bond_lengths_ang": {"Zr": [2.29, 2.29, 2.29, 2.29, 2.34]}, "height_over_the_clean_face's_outermost_heavy_atom_ang": 0.0, "binding_energy_eV": {"r²SCAN": 396.9, "RPBE": 396.89, "PBEsol": 397.11}, "shifts": [{"from": "the substrate's own line", "eV": {"r²SCAN": -0.4, "RPBE": -0.4, "PBEsol": -0.38}, "initial-state_part_in_r²SCAN_eV": -0.26, "final-state_part_in_r²SCAN_eV": -0.14}], "in_r²SCAN": {"bader_charge_without_and_with_the_hole_e": [-1.91, -1.56], "correction_for_the_hole's_images_already_included_eV": 0.0}}, {"line": "Zr 3d5/2", "atom": "Zr2", "which_is": "Zr bonded to 5 N", "atoms_like_it_with_itself": 13, "bond_lengths_ang": {"N": [2.17, 2.29, 2.29, 2.29, 2.29]}, "height_over_the_clean_face's_outermost_heavy_atom_ang": -0.1, "binding_energy_eV": {"r²SCAN": 179.89, "RPBE": 179.78, "PBEsol": 179.75}, "shifts": [{"from": "the substrate's own line", "eV": {"r²SCAN": 0.14, "RPBE": 0.13, "PBEsol": 0.13}, "initial-state_part_in_r²SCAN_eV": 0.26, "final-state_part_in_r²SCAN_eV": -0.12}], "in_r²SCAN": {"bader_charge_without_and_with_the_hole_e": [1.98, 1.6], "correction_for_the_hole's_images_already_included_eV": 0.0}}, {"line": "N 1s", "atom": "N3", "which_is": "N bonded to 6 Zr", "atoms_like_it_with_itself": 13, "bond_lengths_ang": {"Zr": [2.17, 2.29, 2.29, 2.29, 2.29, 2.32]}, "height_over_the_clean_face's_outermost_heavy_atom_ang": -2.3, "binding_energy_eV": {"r²SCAN": 397.5, "RPBE": 397.49, "PBEsol": 397.7}, "shifts": [{"from": "the substrate's own line", "eV": {"r²SCAN": 0.2, "RPBE": 0.2, "PBEsol": 0.2}, "initial-state_part_in_r²SCAN_eV": 0.22, "final-state_part_in_r²SCAN_eV": -0.02}], "in_r²SCAN": {"bader_charge_without_and_with_the_hole_e": [-1.96, -1.58], "correction_for_the_hole's_images_already_included_eV": 0.0}}, {"line": "Zr 3d5/2", "atom": "Zr4", "which_is": "Zr bonded to 6 N", "atoms_like_it_with_itself": 13, "bond_lengths_ang": {"N": [2.29, 2.29, 2.29, 2.29, 2.29, 2.34]}, "height_over_the_clean_face's_outermost_heavy_atom_ang": -2.3, "binding_energy_eV": {"r²SCAN": 179.58, "RPBE": 179.51, "PBEsol": 179.48}, "shifts": [{"from": "the substrate's own line", "eV": {"r²SCAN": -0.17, "RPBE": -0.15, "PBEsol": -0.14}, "initial-state_part_in_r²SCAN_eV": -0.09, "final-state_part_in_r²SCAN_eV": -0.08}], "in_r²SCAN": {"bader_charge_without_and_with_the_hole_e": [1.9, 1.51], "correction_for_the_hole's_images_already_included_eV": 0.0}}], "agreement_of_the_functionals": {"shifts_whose_sign_they_agree_on": 4, "shifts_whose_sign_they_disagree_on": 0, "their_mean_span": "0.02 eV, or 7% of the shifts' mean size"}, "structure": {"about": "In Å, with z along the outward normal. The atoms with lines are numbered, and the slab's nearest atoms follow.", "cell_ang": [[11.67, 0.0, 0.0], [0.0, 11.67, 0.0], [0.0, 0.0, 17.0]], "atoms": ["N1 0.00 0.00 0.00", "Zr2 -2.24 -0.45 -0.14", "N3 -2.24 -0.45 -2.31", "Zr4 -4.49 -0.90 -2.34", "N -4.49 -0.90 -4.63", "Zr 0.00 0.00 -2.34", "Zr -1.80 -2.69 -2.34", "Zr -2.69 1.80 -2.34", "N -6.73 -1.35 -2.31", "N -4.04 -3.14 -2.31", "N -4.94 1.35 -2.31", "Zr 2.24 0.45 -0.14", "Zr 0.45 -2.24 -0.14", "Zr -0.45 2.24 -0.14", "N -4.49 -0.90 0.00", "N -1.80 -2.69 0.00", "N -2.69 1.80 0.00", "Zr -2.24 -0.45 -4.63", "Zr -6.73 -1.35 -0.14", "Zr -4.04 -3.14 -0.14", "Zr -4.94 1.35 -0.14", "Zr -6.73 -1.35 -4.63", "Zr -4.04 -3.14 -4.63", "Zr -4.94 1.35 -4.63", "Zr -6.28 -3.59 -2.34", "Zr -7.18 0.90 -2.34", "N 0.45 -2.24 -2.31", "N -0.45 2.24 -2.31"]}, "run_times": ["the ground state of a slab in VASP, in PBEsol and then RPBE and then r²SCAN (104 atoms): 3,905 s on 16 vCPUs (AMD EPYC).", "a core hole of a slab in VASP, in PBEsol and then RPBE and then r²SCAN, 4 runs (104 atoms): 1,907 to 3,478 s each on 16 vCPUs (AMD EPYC, Intel Xeon).", "the ground state of a crystal in VASP, in PBEsol and then RPBE and then r²SCAN (54 atoms): 1,215 s on 16 vCPUs (AMD EPYC).", "a core hole of a crystal in VASP, in PBEsol and then RPBE and then r²SCAN, 2 runs (54 atoms): 1,898 to 2,731 s each on 16 vCPUs (AMD EPYC)."]}